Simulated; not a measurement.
{"material": "amorphous Zr₇₇Al₂₃ oxynitride with 28% N", "nominal_atomic_percent": {"Al": 8.67, "N": 17.45, "O": 44.87, "Zr": 29.02}, "how_its_cells_were_made": "The learned potential PET-MAD-S 1.6 cooled 6 melts of about 100 atoms (starting temperature 3700 to 4000 K) at 83 to 250 K/ps, with its pressure corrected to DFT's, to 45% of their starting temperature, and then to 300 K in a few ps. VASP, in r²SCAN+rVV10 without spin, then relaxed each glass's atoms and volume at 0 K. Springs kept the hot anions from pairing. So fast a quench leaves more disorder than a real glass has, and the composition may really crystallise or unmix.", "cell": "Number 4 of 6. One cell's values scatter about the glass's.", "atoms_in_the_cell": {"Al": 9, "N": 17, "O": 46, "Zr": 29}, "structure": {"method": "A learned potential's quench, last relaxed in r²SCAN+rVV10 by our DFT code.", "cubic_cell_side_angstrom": 10.813, "positions_angstrom": {"Al": [[5.0, 9.61, 8.31], [10.76, 0.73, 7.72], [2.17, 2.23, 8.1], [4.92, 1.53, 9.45], [2.68, 8.57, 6.79], [1.03, 10.73, 10.21], [2.49, 5.02, 9.03], [1.6, 6.2, 6.48], [5.04, 3.76, 0.65]], "N": [[10.16, 10.76, 0.19], [9.24, 5.8, 2.54], [0.1, 10.57, 6.06], [8.29, 3.88, 7.47], [1.55, 6.63, 2.31], [4.57, 1.08, 4.31], [1.36, 5.43, 4.76], [7.45, 0.43, 1.26], [1.6, 9.75, 3.04], [6.79, 4.84, 4.47], [4.39, 8.13, 0.38], [10.32, 0.64, 3.4], [9.97, 7.97, 0.81], [9.87, 3.88, 4.7], [4.01, 8.86, 3.25], [2.02, 3.37, 9.57], [8.32, 9.58, 6.58]], "O": [[9.19, 2.79, 1.12], [1.3, 2.56, 3.97], [2.9, 9.8, 5.59], [1.96, 0.81, 0.75], [7.12, 5.98, 8.37], [3.79, 3.97, 4.61], [2.38, 1.92, 6.2], [8.59, 1.35, 5.9], [1.79, 9.24, 0.06], [3.93, 6.14, 9.24], [0.87, 3.93, 1.75], [7.96, 2.49, 3.47], [10.68, 9.71, 8.61], [1.5, 6.18, 10.06], [6.55, 8.66, 2.24], [9.16, 8.91, 3.28], [9.17, 7.6, 8.35], [6.34, 2.28, 6.56], [5.84, 7.61, 5.51], [1.52, 0.7, 8.73], [6.52, 6.02, 1.54], [0.37, 2.51, 7.44], [5.07, 4.52, 6.84], [8.8, 6.96, 5.83], [4.89, 0.12, 1.6], [4.96, 10.63, 9.71], [6.06, 3.17, 1.9], [2.28, 4.75, 7.29], [5.88, 4.54, 10.15], [7.64, 10.26, 9.56], [4.04, 2.12, 8.06], [7.42, 7.96, 10.75], [1.37, 7.67, 7.6], [6.65, 1.96, 9.2], [6.89, 10.62, 4.14], [5.96, 8.18, 8.53], [9.22, 1.16, 8.55], [3.54, 4.34, 1.36], [10.72, 5.51, 6.83], [3.4, 8.99, 8.3], [0.46, 7.83, 5.13], [3.93, 6.2, 3.49], [9.71, 5.24, 10.17], [3.13, 7.11, 5.88], [5.62, 10.37, 6.88], [4.3, 2.31, 0.04]], "Zr": [[8.01, 3.31, 5.52], [2.23, 7.75, 3.89], [0.08, 5.97, 0.94], [10.11, 6.04, 4.55], [8.64, 1.33, 10.66], [10.33, 8.64, 6.82], [10.18, 2.65, 2.93], [4.96, 9.99, 4.82], [10.6, 9.8, 2.04], [0.88, 3.58, 5.82], [4.34, 2.46, 5.85], [7.28, 7.82, 6.88], [8.86, 10.54, 4.69], [2.4, 4.72, 3.13], [9.23, 8.97, 9.91], [7.54, 0.66, 7.5], [2.28, 2.81, 0.55], [6.27, 1.26, 2.74], [8.28, 7.56, 1.91], [6.29, 9.83, 0.4], [2.75, 7.76, 9.85], [1.43, 0.43, 4.65], [6.42, 3.85, 8.18], [5.0, 7.4, 2.2], [3.15, 9.94, 1.6], [5.94, 6.63, 9.93], [9.3, 5.48, 8.3], [7.5, 4.47, 2.63], [5.02, 5.67, 5.22]]}}, "density": {"method": "The volume that VASP's r²SCAN+rVV10 gave after the learned potential's quench.", "known_error": "It was 4% from the measured density (root mean square) in 45 oxide glasses and dense films.", "g_per_cm3": 5.07}, "thermal_conductivity": {"method": "Calculated by the harmonic theory of Allen and Feldman, in r²SCAN+rVV10 without spin, by our plane-wave PAW DFT code. That relaxed the cell's atoms again at its volume, to 0.003 eV/Å, and found its force constants by perturbation theory, at 500 eV and Γ. They were interpolated to 4×4×4 wavevectors, with the long-ranged forces of the Born charges. A mode's diffusivity sums its couplings to the others by the heat flux, and we gave that sum's delta function a Gaussian's standard deviation of 1.2 meV, which is four spacings of the lower half of the modes. The modes have Bose–Einstein statistics, and the structure is frozen at every temperature. Anharmonicity, the long free paths of sound waves, any electrons' heat and a film's interfaces are left out.", "known_error": "It usually reads low, and it failed its check on films. For about 55 bulk oxide glasses at room temperature, it gave a median 0.8 of the measured value, and 0.65 to 1.1 for eight in ten. About a quarter of those were measured as diffusivities, which we multiplied by our own heat capacities. For 19 oxide and nitride films the median was 0.8 too, but that range was 0.5 to 1.6, and it predicted the changes between one laboratory's films no better than assuming none. In–Zn and In–Ga–Zn oxides read 0.45 to 0.75, and no oxide of Hf or Zr could be checked. Other temperatures are nearly unchecked, and the cold values can be much lower still, as Si₃N₄'s was at 100 K.", "at_300_k_w_per_m_k": 1.01, "along_x_y_and_z_at_300_k_w_per_m_k": [1.0, 1.03, 1.01], "by_temperature_w_per_m_k": {"100 K": 0.473, "150 K": 0.681, "200 K": 0.831, "250 K": 0.938, "300 K": 1.01, "400 K": 1.11, "500 K": 1.16, "600 K": 1.2}}, "dielectric_response": {"method": "Perturbation theory in r²SCAN+rVV10 by our DFT code, on a shifted 2×2×2 mesh, with the ions' part from the harmonic modes at Γ. One soft mode can dominate that part in a cell.", "known_error": "These weren't themselves checked against measurements. In 356 oxide cells both constants were a median 2% above those of a method in VASP, whose static constant erred by about 25% against measured oxides. That one was 1.6 to 1.8 times too high for five of nine films with much La or Zr, and only 0.4 to 0.6 of the four highest measured constants, those of Nb₂O₅, SrTa₂O₆, LaLuO₃ and a bismuth borate.", "electronic_dielectric_constant": 5.17, "static_dielectric_constant": 23.0, "mean_born_charges_e": {"Al": 3.05, "N": -3.16, "O": -2.52, "Zr": 4.91}}, "notes_on_the_results": {"remarks": ["1 of the 6 melts showed Bragg peaks at first, and ended amorphous only when cooled again, faster."]}, "run_times": ["r²SCAN+rVV10 relaxation, perturbation theory with a field and Allen–Feldman sums in our DFT code (101 atoms): 598 s on 16 vCPUs (Intel Xeon)."]}